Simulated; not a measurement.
{"formula": "MnReO4", "space_group": "P2/c", "property": "refractive index and optical absorption", "method": {"name": "r²SCAN+U by independent particles, moved to HSE06's gap, without excitons, local fields, phonons or spin–orbit coupling", "program": "dft", "known_error": "We have no test on magnets, and in our tests on 54 other crystals with direct gaps over 1.2 eV, it missed the refractive index measured below the gap by 3% on average."}, "notes": ["Spin–orbit coupling, which is left out, may change the gap and this spectrum.", "The onsets share the error of HSE06's gap. In our tests on 44 magnetic insulators of 3d metals, HSE06 missed the measured gap, mostly an edge of absorption, by 0.7 eV on average, and was usually too wide.", "The remaining notes are on the crystal's structure and ground state.", "The measured crystal that matches it was made under high pressure, and may be only metastable at normal pressure.", "The magnetic orders were compared without spin–orbit coupling, which is strong on Re, and can change which is lowest.", "r²SCAN+U can choose the wrong magnetic order, or give one to a crystal that really has none."], "caution": "Some of these results are doubtful; see the notes after them.", "structure": {"cell": {"a": 4.751, "b": 5.618, "c": 5.143, "beta": 93.07}, "sites": [["Mn", "2e", 0, 0.1719, 0.25], ["Re", "2f", 0.5, 0.6657, 0.25], ["O", "4g", 0.2385, 0.1338, 0.6096], ["O", "4g", 0.2934, 0.3891, 0.0647]], "relaxed_in": "r²SCAN+U (U = 1.7 eV on Mn)", "starting_structure": "a measured one from the Crystallography Open Database"}, "values": {"refractive_index_at_long_wavelengths": 2.78, "electronic_permittivity": 7.72, "refractive_index_at_589_nm": 2.32, "refractive_index_at_589_nm_by_polarisation": {"at 19° from c": 1.8, "at 5° from b": 2.61, "at 21° from a": 2.74}, "birefringence_at_long_wavelengths": 0.408, "birefringence_at_589_nm": 0.944, "abbe_number": null, "onset_of_direct_absorption_at_1_per_μm_eV": 1.62, "onset_above_band_gap_eV": 0.11, "onset_of_direct_absorption_at_10_per_μm_eV": 1.78, "direct_absorption_at_589_nm_per_μm": 23, "efficiency_of_an_ideal_solar_cell_0.5_μm_thick_by_direct_absorption_percent": 27.7}, "ground_state": {"method": "r²SCAN+U", "program": "dft", "energy_above_hull_meV_per_atom": 5, "magnetic_order": "antiferromagnetic"}, "notes_on_the_results": {"notes": ["Every transition is moved up by 1.07 eV, which makes the least direct gap 1.61 eV, as in HSE06. The band gap in HSE06 is 1.51 eV, and without phonons nothing is absorbed between the two.", "The transition across r²SCAN+U's least direct gap is forbidden or nearly so: its Kane energy 2|p|²/m is under 0.01 eV. No transition at that point up to 3.0 eV higher has a mean Kane energy of 1 eV.", "Some polarisation reaches 1 per μm at 1.61 eV, and at 1.70 eV all of them do, a spread of 0.08 eV. The first polarisation lies at 19° from c and the last at 27° from a, 88° apart.", "Up to 9 eV, the mean ε₂, smoothed, has peaks of 8.9 at 2.0 eV, 5.8 at 3.4 eV and 5.8 at 5.8 eV.", "Light of 589 nm lies above the direct gap, so the index there is the real part of a complex one, which we haven't tested and which can change fast with the wavelength. The mean index doesn't rise from 656 nm to 486, where it is 3.74 and 2.45, so it has no Abbe number.", "Sunlight (AM1.5G) offers 28.5 mA/cm² above the band gap of 1.51 eV, of which a film 500 nm thick on a mirror, with no reflection at its front, absorbs 24.8 by direct transitions. With only the radiative loss of a perfect absorber with that gap, a film's efficiency would be 27.7%. That is as uncertain as the absorption near the edge.", "The shift exceeds the gap that it corrects, so the strength of the absorption near the edge is uncertain. Where that absorption is strong, the index is uncertain too, even at long wavelengths. In a magnet one shift for all transitions is crude, and those within an ion's own shell, which colour many such crystals, are missing. Its magnetic order, with its orbitals, has less symmetry than the given structure, and so adds to any difference between polarisations. Domains, or warmth, would average that part out. If p, d or f levels of Re form a band edge, spin–orbit coupling mixes them, which can brighten a weak or forbidden transition, though not one that parity forbids, and can shrink the spread between polarisations.", "HSE06 can hold up moments and open a false gap in a compound of a 4d or 5d metal that is really a metal, as many ruthenates and molybdates are.", "The remaining notes are on the crystal's structure and ground state.", "In its magnetic order, a distortion strains the crystal by up to 1.9% and shifts atoms by up to 0.08 Å, which is averaged out in the structure that is given.", "The crystal has moments on Re, which has no U, and in our tests on such compounds the gap in r²SCAN+U was typically a third of HSE06's."]}, "run_times": {"this_property": ["HSE06 single point with band energies (24 atoms, 24 k-points, bands at 6 k-points, spin-polarised): 64 s on 16 vCPUs (AMD EPYC).", "r²SCAN+U single point with independent-particle optics, 2 runs (24 atoms, 147 k-points, spin-polarised): 56 s (1 k-point for the optics, 70 empty bands) and 36 min (104 empty bands) on 16 vCPUs (AMD EPYC).", "Together these used 10 vCPU-hours."]}}